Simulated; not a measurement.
{"formula": "TmMgGa", "space_group": "P-62m", "property": "electric field gradients and quadrupole couplings", "method": {"name": "r²SCAN", "program": "our DFT code", "known_error": "In our tests on 74 crystals, 83 quadrupole couplings of various elements lay typically 10% from the measured ones, and within 25% four times in five, though small ones can be far off."}, "notes": ["The gradients are for atoms at rest. Vzz is the tensor's principal value of largest size. A coupling is the size of eQVzz/h, for the isotope's tabulated quadrupole moment Q (Stone, IAEA, INDC(NDS)-0833, 2021). A site's number counts its element's sites in the structure's order.", "In our tests on five metals of lanthanides with 4f in the core, each relaxed in both codes, our DFT code's and VASP's gradients at atoms other than the lanthanide and Pt differed by up to a quarter, and small ones and their asymmetries by more.", "Any hyperfine field from the 4f moments of Tm is left out.", "The remaining notes are on the crystal's structure and ground state.", "Tm is calculated as trivalent, with its 4f electrons held in the core, so their moment and levels are left out. Its PAW file is pslibrary's, regenerated with an added f projector that was set by agreement with VASP."], "caution": "Some of these results are doubtful; see the notes after them.", "structure": {"cell": {"a": 7.16, "c": 4.376}, "sites": [["Tm", "3f", 0.4279, 0, 0], ["Mg", "3g", 0.7565, 0, 0.5], ["Ga", "1a", 0, 0, 0], ["Ga", "2d", "1/3", "2/3", 0.5]], "relaxed_in": "r²SCAN", "starting_structure": "a measured one from the Crystallography Open Database"}, "values": {"sites": {"Tm": {"Vzz_1e21_V_per_m2": null}, "Mg": {"Vzz_1e21_V_per_m2": 0.32, "asymmetry": 0.9, "isotope": "25Mg", "quadrupole_coupling_size_MHz": 1.54, "highest_NQR_line_MHz": 0.414}, "Ga1": {"Vzz_1e21_V_per_m2": -2.22, "asymmetry": 0.0, "Vzz_axis": "along c", "isotope": "69Ga", "quadrupole_coupling_size_MHz": 9.16, "highest_NQR_line_MHz": 4.58}, "Ga2": {"Vzz_1e21_V_per_m2": -3.87, "asymmetry": 0.0, "Vzz_axis": "along c", "isotope": "69Ga", "quadrupole_coupling_size_MHz": 16.0, "highest_NQR_line_MHz": 8.0}}}, "ground_state": {"method": "r²SCAN", "program": "our DFT code", "energy_above_hull_meV_per_atom": 0, "magnetic_order_without_4f_moments": "none"}, "notes_on_the_results": {"notes": ["In 10²¹ V/m², Vzz comes out as +12.8 (asymmetry 0.96) at Tm. That isn't given as a value, since the 4f electrons are frozen as a round shell, which leaves out their own gradient.", "By Löwdin's projections, Ga1's p orbital along the axis of Vzz holds 1.25 electrons, and the two across it 1.11 each on average; Ga2's p orbital along the axis of Vzz holds 1.06 electrons, and the two across it 1.05 each on average. These counts move charge from anions to cations, so they compare only between sites with like neighbours, and to about 0.03 electron. In our tests an imbalance of under 0.2 electron followed the gradient poorly.", "At Mg, a coarser mesh of k-points may change the gradient by up to a quarter, or by 0.04 × 10²¹ V/m² where it is small.", "Where the asymmetry is near 1, Vzz's sign and axis say little."]}, "run_times": {"this_property": ["Our DFT code, r²SCAN single point with electric field gradients (9 atoms, 2,736 k-points): 18 s on 16 vCPUs (AMD EPYC).", "Our DFT code, r²SCAN single point with electric field gradients (9 atoms, 1,215 k-points): 35 s on 4 vCPUs (AMD EPYC).", "Our DFT code, r²SCAN single point (9 atoms, 539 k-points): 31 s on 4 vCPUs (AMD EPYC).", "Together these used 9.2 vCPU-minutes."]}}